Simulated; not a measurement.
{"formula": "AgHg2AlTe4", "space_group": "I-42m", "property": "point defect", "of": {"defect": "Ag vacancy"}, "method": {"name": "r²SCAN+rVV10 supercell at one k-point, searched from several starting structures in PBEsol, corrected for its size, and set against HSE06's band edges", "program": "VASP 6.6.1, with our DFT code for the band edges and the permittivity, and pydefect 0.10.1 for the correction", "known_error": "This sort of defect wasn't checked systematically, but donors' levels deeper than 0.1 eV were 0.4 eV from measured ones on average, and anion vacancies' 0.6 eV; formation energies were 0.5 eV off for Schottky and Frenkel pairs, nearly all in halides, and a like calculation of neutral oxygen vacancies was 0.8 eV off."}, "notes": ["Charges from +1 to −1 were calculated, in a supercell of 48 atoms whose images lie 11.9 Å apart. There, at one mean-value k-point, away from Γ, VASP relaxed six defect structures with PBEsol, and then, with r²SCAN+rVV10, the best at each charge that the defect held. A relaxation stops, often at its first step in the second functional, once it is predicted to gain under 4 meV more in the first or 8 meV in the second, and that gain is counted. One that runs out of steps may have up to 50 meV left. The size correction (after Kumagai and Oba) uses a static permittivity of 14.5 to 18.3 by axis.", "The remaining notes are on the crystal's structure and ground state.", "The ground state's two gaps alone don't show whether spin–orbit coupling has inverted the bands.", "r²SCAN+rVV10 puts Cu's and Ag's filled d levels too high, so such a compound's gap is typically 0.6 to 1.1 eV too narrow, and can close.", "With spin–orbit coupling a gap in r²SCAN+rVV10 is usually too narrow, unless the bands are inverted, so it needn't be nearer the real one than the gap without."], "values": {"host_band_gap_eV": 0.97, "stable_charges": [0, -1], "transition_levels": [{"charges": "0/-1", "above_valence_band_eV": 0.02, "below_conduction_band_eV": 0.95, "kind": "shallow acceptor"}], "formation_energy_with_fermi_level_at_valence_band_top_eV": {"0": 0.62, "-1": 0.65}, "formation_energy_with_fermi_level_in_mid_gap_eV": 0.16, "growth_for_these_energies": {"favours_the_defect": "most", "chemical_potentials_from_elements_at_0_K_eV": {"Ag": -0.16}, "in_equilibrium_with": ["elemental Te", "solid HgTe from the Materials Project", "solid AgAlTe₂ from the Materials Project", "solid HgAl₂Te₄ from the Materials Project"]}, "opposite_growth": {"chemical_potentials_from_elements_at_0_K_eV": {"Ag": 0.0}, "in_equilibrium_with": ["elemental Ag"], "adds_to_formation_energy_eV": 0.16}}, "structure": {"cell": {"a": 6.433, "c": 12.531}, "sites": [["Ag", "2a", 0, 0, 0], ["Hg", "4d", 0, 0.5, 0.25], ["Al", "2b", 0, 0, 0.5], ["Te", "8i", 0.2401, 0.2401, 0.3834]], "relaxed_in": "r²SCAN+rVV10", "starting_structure": "a calculated one from the Alexandria database"}, "ground_state": {"method": "r²SCAN+rVV10", "program": "our DFT code", "energy_above_hull_meV_per_atom": 2, "magnetic_order": "none"}, "notes_on_the_results": {"notes": ["Aligned by the mean electrostatic potential, HSE06's valence-band top lies 0.25 eV below r²SCAN+rVV10's, and its conduction-band bottom 0.19 eV above r²SCAN+rVV10's, whose gap is 0.53 eV with the supercell's settings. These values leave out spin–orbit coupling, which narrows the ground state's gap by 0.21 eV. Unless it is said below, a deep level stays put while those edges move, so its depth changes by that edge's shift.", "The level (0/−1) is shallow: no deeper state of its hole was found by a search that began in PBEsol, and a hydrogen-like model with a calculated band mass of 0.48 free-electron masses binds it by roughly 0.023 eV.", "At a charge of −1, its 4 nearest Te (at first 2.78 Å away) move about 0.2 Å inwards.", "These energies put the crystal 2 meV per atom above its competing phases of other formulas, which is within the functional's error, so it is taken as level with them, which narrows the chemical potentials' range or fixes them.", "With the Fermi level less than 0.32 eV below the conduction-band bottom its energy is below zero, so it would form until it had pushed the Fermi level back."]}, "run_times": {"this_property": ["Our DFT code, r²SCAN single point, 2 runs (8 atoms): 5 s (32 k-points) and 15 s (147 k-points) on 4 vCPUs (AMD EPYC).", "Our DFT code, r²SCAN single point with band energies, 3 runs (8 atoms): from 11 s (75 k-points, bands at 4 k-points) to 24 s (5×5×5 k-mesh, bands at 61 k-points) on 4 vCPUs (AMD EPYC), summing to 50 s.", "Our DFT code, HSE06 single point with band energies (8 atoms, 75 k-points, bands at 2 k-points): 68 s on 16 vCPUs (AMD EPYC).", "Our DFT code, HSE06 single point (8 atoms, 75 k-points): 53 s on 16 vCPUs (AMD EPYC).", "Our DFT code, r²SCAN DFPT Γ-point phonons, permittivity and Born charges with their ground state (8 atoms, 147 k-points, further k-points of its own for the field's response): 84 s on 16 vCPUs (AMD EPYC).", "pydefect, finite-size charge corrections, 5 runs: 2 to 3 s each on 4 vCPUs (AMD EPYC), summing to 13 s.", "Its runs, timed or not, include those on the perfect crystal, and any on an element, but not those behind its hull of competing phases."]}}